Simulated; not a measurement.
{"title": "Ligand's removal by a hydrogen atom, on α-cristobalite SiO₂(101) with 4.9 single silanols per nm²: first HfCp(NMe₂)₃ binds at O–H and loses NMe₂ as HNMe₂; and in this step an H atom takes the grafted group's NMe₂, as HNMe₂", "sort": "ligand's removal by a hydrogen atom", "process": "Steps of this sort occur in a plasma's half-cycle of atomic layer deposition. These molecules and this surface are one of many combinations that were calculated for comparison, and need not be a working process.", "equation": "O–Hf(C₅H₅)(NMe₂)₂* + H → O–Hf(C₅H₅)(NMe₂)* + HNMe₂", "notation": "A star marks what is bound to the surface. The atoms before a grafted atom count the surface's hydrogens that its ligands have taken, and it may be bonded to more. Cp is cyclopentadienyl and NMe₂ is dimethylamido.", "surface": "α-cristobalite SiO₂(101) with 4.9 single silanols per nm², carrying the product of O–H* + HfCp(NMe₂)₃ → O–Hf(C₅H₅)(NMe₂)₂* + HNMe₂. Its Hf atom is bonded to one O of the face's own", "molecules": ["HfCp(NMe₂)₃, (cyclopentadienyl)tris(dimethylamido)hafnium", "H, hydrogen atom", "HNMe₂, dimethylamine"], "series": [{"series": "on α-cristobalite SiO₂(101) with 4.9 single silanols per nm²: first M(C₅H₅)(NMe₂)₃ binds at O–H and loses NMe₂ as HNMe₂; and in this step an H atom takes the grafted group's NMe₂, as HNMe₂", "what_changes": "the central atom M", "here": "Hf"}, {"series": "on α-cristobalite SiO₂(101) with 4.9 single silanols per nm²: first a precursor of Hf binds at O–H and loses NMe₂ as HNMe₂; and in this step an H atom takes the grafted group's NMe₂, as HNMe₂", "what_changes": "the rest of the precursor", "here": "HfCp(NMe₂)₃"}], "method": {"slab": "The slab was cut from the bulk crystal, with two sheets of tetrahedra. Its lowest layers are held at the bulk's places, and their cut bonds are capped with H. Its top was annealed with the learned potential PET-MAD-S 1.6, and r²SCAN+rVV10 then chose among several forms. The cell has r²SCAN+rVV10's own lattice constants. For this record DFT relaxed all but the 40 held atoms of the slab's 140 (HfSi₃₂C₉H₃₂N₂O₆₄), in a periodic cell of 12.86 by 12.86 Å at 99° (1.63 nm²) that is 25 Å high.", "dft": "Plane-wave PAW DFT in our DFT code, with a cutoff of 540 eV (around which the plane waves fade out), the Γ point alone, Gaussian smearing of 0.01 eV and a dipole correction. Each gas is one molecule in a box, at the same cutoff. Structures were converged on r²SCAN+rVV10's own forces, to 0.03 eV/Å unless a doubt says otherwise, by our optimiser, in which a learned potential only chooses the next point. Each energy is then a single point with a search for lower electronic states, magnetic ones included. The values in HSE06-D3(BJ), rev-vdW-DF2, RPBE and ωB97M-V are such single points on r²SCAN+rVV10's structures, and not those methods' own minima or saddles. RPBE has no dispersion term, so can put a state that dispersion binds, as it does a large adsorbed molecule, far too high.", "search": "Paths were searched with the potential PET-MAD (PET-MAD-S 1.6, learned from r²SCAN without spin), with D3(BJ) added. From 2 choices of reacting atoms it relaxed 160 poses with the bonds half made, tried to climb from 3 of them to saddles, and drove the bonds from 20 other starts, and found 10 paths, repeats included. One of the lowest paths was then tried in DFT. Each saddle has a negative curvature in DFT, and was followed down on both sides. A lower path, or another reaction altogether, may exist. Any barrier between the gas and the path's start wasn't searched for in DFT.", "zero_point_terms": "They are harmonic, from the vibrations of 14 atoms at and around the reacting bonds, with all the others held. Each is for r²SCAN+rVV10's own states, and needn't suit a method whose value is between others.", "warnings": "The optimiser's points go through the program's interface for dynamics, which can warn of a trajectory's energy whenever the search jumps to an unrelated structure. A real change of electronic state at a given structure shows against its single point, and is then listed as a doubt."}, "known_errors": ["This sort of step hasn't been checked against measurements. Where 17 of our saddles' energies from the gas were set against experiments, mostly for small molecules on silicon and metals, r²SCAN+rVV10 was off by 0.38 eV on average (70% of their mean size), and too low in 16. On the same structures the error was 0.30 eV (55%) in rev-vdW-DF2, 0.28 eV (51%) in RPBE.", "In 97 random steps of this kind, searched with one potential, a second search with twice the tries found a path more than 0.1 eV lower, or one with no barrier, in 16, where barriers averaged 0.9 eV. Three slower ones hadn't ended, and neither search can find a mechanism that wasn't among its routes.", "On our structures, mostly of non-metals, VASP's single points repeated 133 of r²SCAN+rVV10's barriers to 0.008 eV on average (1% of their mean size), and 159 reaction energies to 0.012 eV (1%). A finer k-mesh moved such values by under 0.01 eV on average (under 1%), and by 0.17 eV at most.", "Energies are electronic ones, extrapolated to no smearing, with no zero-point, thermal or entropy terms and no spin–orbit coupling. They hold for this slab and coverage, and the slab's size wasn't varied for this case."], "doubts": ["Some of these results are doubtful; see the notes after them."], "reacting_bonds": {"site_and_mechanism": "at the ligand's N", "bonds_to_form": ["H141–N133"], "bonds_free_to_break_or_stay": ["Hf112–N133"]}, "outcome": "One saddle was found on the path. The path's largest rise is from the path's end to the products apart.", "values": [{"quantity": "barrier", "definition": "The energy of the saddle less that of the path's start.", "eV": {"r²SCAN+rVV10": 0.26, "HSE06-D3(BJ)": 0.19, "rev-vdW-DF2": 0.22, "RPBE": 0.16, "ωB97M-V": 0.24}, "agreement": "The slab's 4 methods with dispersion span 0.07 eV, or 27% of r²SCAN+rVV10's value.", "zero_point_term_to_add_eV": {"r²SCAN+rVV10": -0.01}}, {"quantity": "saddle's energy from the gas", "definition": "The energy of the saddle less that of the reactants apart. It's negative where the saddle lies below the gas's level.", "eV": {"r²SCAN+rVV10": -0.34, "HSE06-D3(BJ)": -0.25, "rev-vdW-DF2": -0.43, "RPBE": -0.14, "ωB97M-V": -0.14}, "agreement": "The slab's 4 methods with dispersion agree on the sign, and span 0.29 eV, or 85% of r²SCAN+rVV10's value. RPBE, without dispersion, has the same sign as r²SCAN+rVV10.", "zero_point_term_to_add_eV": {"r²SCAN+rVV10": 0.14}}, {"quantity": "reverse barrier, with further reactions", "definition": "The energy of the saddle less that of the path's end. It isn't that of the equation as written, since other bonds have changed too (in the path's end, H109–N124 formed).", "eV": {"r²SCAN+rVV10": 1.12, "HSE06-D3(BJ)": 1.17, "rev-vdW-DF2": 1.05, "RPBE": 0.83, "ωB97M-V": 1.47}, "agreement": "The slab's 4 methods with dispersion span 0.42 eV, or 37% of r²SCAN+rVV10's value.", "zero_point_term_to_add_eV": {"r²SCAN+rVV10": -0.28}}, {"quantity": "largest rise, with further reactions", "definition": "Each method's own largest rise from one state to a later one, between the reactants and the products, among the states that it calculated. In r²SCAN+rVV10 it's from the path's end to the products apart. It isn't that of the equation as written, since other bonds have changed too (in the surface after the step, H109–N124 formed; in the path's end, H109–N124 formed).", "eV": {"r²SCAN+rVV10": 1.13, "HSE06-D3(BJ)": 1.06, "rev-vdW-DF2": 1.04, "RPBE": 0.16, "ωB97M-V": 1.19}, "agreement": "The slab's 4 methods with dispersion span 0.15 eV, or 13% of r²SCAN+rVV10's value.", "zero_point_term_to_add_eV": {"r²SCAN+rVV10": -0.11}}, {"quantity": "adsorption energy, with the surface already a radical", "definition": "The energy of the path's start less that of the reactants apart. In that state the surface already has unpaired spins, so the gas isn't merely adsorbed. Only places near the reacting sites were searched.", "eV": {"r²SCAN+rVV10": -0.6, "HSE06-D3(BJ)": -0.43, "rev-vdW-DF2": -0.66, "RPBE": -0.3, "ωB97M-V": -0.38}, "agreement": "The slab's 4 methods with dispersion agree on the sign, and span 0.28 eV, or 47% of r²SCAN+rVV10's value. RPBE, without dispersion, has the same sign as r²SCAN+rVV10.", "zero_point_term_to_add_eV": {"r²SCAN+rVV10": 0.15}}, {"quantity": "reaction energy, with further reactions", "definition": "The energy of the products apart less that of the reactants apart. It's negative where the step releases energy. The surface after was relaxed from this path's end, and may not be in its lowest form. It isn't that of the equation as written, since other bonds have changed too (in the surface after the step, H109–N124 formed).", "eV": {"r²SCAN+rVV10": -0.33, "HSE06-D3(BJ)": -0.37, "rev-vdW-DF2": -0.44, "RPBE": -0.84, "ωB97M-V": -0.42}, "agreement": "The slab's 4 methods with dispersion agree on the sign, and span 0.11 eV, or 33% of r²SCAN+rVV10's value. RPBE, without dispersion, has the same sign as r²SCAN+rVV10.", "zero_point_term_to_add_eV": {"r²SCAN+rVV10": 0.31}}, {"quantity": "reaction energy to the lowest product found", "definition": "The same equation's energy, to the lowest product of a separate search over sites and conformers, which a learned potential proposed and DFT relaxed. No path to that product was calculated. This case's series take this value. Its route or site, before it relaxed: at the ligand's N. In it Hf112 is bonded to O98, N124, C117, O104, C116, C113, C115 and C114.", "eV": {"r²SCAN+rVV10": -0.23, "HSE06-D3(BJ)": -0.26, "rev-vdW-DF2": -0.31, "RPBE": -0.74, "ωB97M-V": -0.27}, "agreement": "The slab's 4 methods with dispersion agree on the sign, and span 0.08 eV, or 35% of r²SCAN+rVV10's value. RPBE, without dispersion, has the same sign as r²SCAN+rVV10."}, {"quantity": "reaction energy before anything leaves, with further reactions", "definition": "The energy of the path's end less that of the reactants apart. It isn't that of the equation as written, since other bonds have changed too (in the path's end, H109–N124 formed).", "eV": {"r²SCAN+rVV10": -1.46, "HSE06-D3(BJ)": -1.42, "rev-vdW-DF2": -1.48, "RPBE": -0.97, "ωB97M-V": -1.62}, "agreement": "The slab's 4 methods with dispersion agree on the sign, and span 0.20 eV, or 14% of r²SCAN+rVV10's value. RPBE, without dispersion, has the same sign as r²SCAN+rVV10.", "zero_point_term_to_add_eV": {"r²SCAN+rVV10": 0.42}}, {"quantity": "desorption energy of what leaves, with further reactions", "definition": "The energy of the products apart less that of the path's end. It includes the surface's relaxation afterwards, and no barrier to it was searched for. It isn't that of the equation as written, since other bonds have changed too (in the surface after the step, H109–N124 formed; in the path's end, H109–N124 formed).", "eV": {"r²SCAN+rVV10": 1.13, "HSE06-D3(BJ)": 1.06, "rev-vdW-DF2": 1.04, "RPBE": 0.14, "ωB97M-V": 1.19}, "agreement": "The slab's 4 methods with dispersion agree on the sign, and span 0.15 eV, or 13% of r²SCAN+rVV10's value. RPBE, without dispersion, has the same sign as r²SCAN+rVV10.", "zero_point_term_to_add_eV": {"r²SCAN+rVV10": -0.11}}], "rate_constants": {"about": "log₁₀ of rates in s⁻¹ over one saddle at one site, by harmonic transition-state theory. Each takes its method's energies, and r²SCAN+rVV10's quantum vibrations of the atoms that the zero-point terms cover, with those under 50 cm⁻¹ raised to that. The spread is that of the methods with dispersion. It isn't the whole error, since tunnelling, other paths, anharmonic motion and the other atoms' entropy are left out. None is given where a barrier is too low for the theory, or from a molecule that the method binds by under 3kT. They haven't been checked against measurements, and aren't rates of growth or etching.", "tables": [{"of": "From the gas over the saddle. It's for a free site and an ideal gas at 1 Torr, and holds while adsorbed molecules mostly desorb again. None is given where they would mostly fill the site.", "rates": [{"celsius": 100, "log10_per_second": {"r²SCAN+rVV10": null, "HSE06-D3(BJ)": null, "rev-vdW-DF2": null, "RPBE": 5.5, "ωB97M-V": 5.5}}, {"celsius": 200, "log10_per_second": {"r²SCAN+rVV10": null, "HSE06-D3(BJ)": null, "rev-vdW-DF2": null, "RPBE": 5.4, "ωB97M-V": 5.4}}, {"celsius": 300, "log10_per_second": {"r²SCAN+rVV10": null, "HSE06-D3(BJ)": null, "rev-vdW-DF2": null, "RPBE": 5.3, "ωB97M-V": 5.3}}, {"celsius": 400, "log10_per_second": {"r²SCAN+rVV10": null, "HSE06-D3(BJ)": null, "rev-vdW-DF2": null, "RPBE": 5.2, "ωB97M-V": 5.2}}]}, {"of": "From the path's start over the saddle. The molecule can desorb instead, so this doesn't rank gases by how readily they react. Another stretch of the step rises by more than this barrier, so the whole step can be slower.", "rates": [{"celsius": 100, "log10_per_second": {"r²SCAN+rVV10": 9.5, "HSE06-D3(BJ)": 10.5, "rev-vdW-DF2": 10.0, "RPBE": 10.9, "ωB97M-V": 9.8}, "spread_in_decades": 1.0}, {"celsius": 200, "log10_per_second": {"r²SCAN+rVV10": 10.3, "HSE06-D3(BJ)": 11.1, "rev-vdW-DF2": 10.7, "RPBE": 11.4, "ωB97M-V": 10.5}, "spread_in_decades": 0.8}, {"celsius": 300, "log10_per_second": {"r²SCAN+rVV10": 10.8, "HSE06-D3(BJ)": 11.4, "rev-vdW-DF2": 11.1, "RPBE": 11.7, "ωB97M-V": 11.0}, "spread_in_decades": 0.6}, {"celsius": 400, "log10_per_second": {"r²SCAN+rVV10": 11.1, "HSE06-D3(BJ)": 11.7, "rev-vdW-DF2": 11.4, "RPBE": null, "ωB97M-V": 11.3}, "spread_in_decades": 0.6}]}]}, "notes": ["In the potential, 10 of the 10 paths that were found reached the product with no saddle."], "states": {"about": "All of these are r²SCAN+rVV10's, unless a key names another method. An atom's number is its place in the cell, and a bonded neighbour is any atom within about 1.3 times the sum of the covalent radii, which at a saddle can be a mere contact. Energies count from the surface before the step, with any arriving gas far away. An imaginary wavenumber is from DFT's curvature along a direction that the optimiser's model gave, so its size is a lower limit. Stiff vibrations are the harmonic ones above 1300 cm⁻¹, of the atoms around the reacting bonds alone. Atoms' moments are Hirshfeld's. A slab's gap and edges are those of the whole thin slab at its k-points, surface states and underside included, so they aren't the material's own. Where a molecule has no bound empty level, its LUMO is a state of its box. The dipole is the whole cell's, and is positive where its positive end is on top.", "in_order": [{"state": "the surface before the step", "is": "a minimum", "lengths_Å": {"Hf112–N133": 2.01}, "bonded_neighbours_Å": {"Hf112": "O98 1.98, N133 2.01, N124 2.10, C114 2.48, C113 2.48, C117 2.50, C115 2.51, C116 2.52, C134 2.80", "N133": "C132 1.44, C134 1.46, Hf112 2.01"}, "bader_charges_e": {"Hf112": 2.42, "N133": -1.25}, "gap_eV": {"r²SCAN+rVV10": 4.27, "HSE06-D3(BJ)": 5.05}, "band_edges_from_the_vacuum_eV": {"r²SCAN+rVV10": {"highest_filled": -5.33, "lowest_empty": -1.06}, "HSE06-D3(BJ)": {"highest_filled": -5.92, "lowest_empty": -0.87}}, "dipole_e_Å": 0.47}, {"state": "the arriving gas", "is": "an atom of H", "bonded_neighbours_Å": {"H141": "none"}, "bader_charges_e": {"H141": 0.0}, "moments_muB": {"molecule": 1.0, "H141": 1.0}}, {"state": "the path's start", "is": "a minimum", "energy_eV": -0.6, "lengths_Å": {"H141–N133": 1.96, "Hf112–N133": 2.14}, "bonded_neighbours_Å": {"Hf112": "H141 1.94, O98 2.00, N124 2.12, N133 2.14, C113 2.47, C114 2.47, C117 2.51, C115 2.51, C116 2.53", "N133": "C132 1.44, C134 1.45, Hf112 2.14", "H141": "Hf112 1.94"}, "bader_charges_e": {"Hf112": 2.39, "N133": -1.05, "H141": -0.33}, "moments_muB": {"cell": 1.0, "N133": 0.48, "H141": 0.22}, "gap_eV": {"r²SCAN+rVV10": 1.86, "HSE06-D3(BJ)": 2.74}, "dipole_e_Å": 0.4, "other_bonds_since_the_reactants": "Hf112–H141 formed"}, {"state": "the saddle", "is": "a saddle", "energy_eV": -0.34, "lengths_Å": {"H141–N133": 1.36, "Hf112–N133": 2.18}, "angles_deg": {"Hf112–N133–H141": 63}, "imaginary_wavenumber_per_cm": 1088, "bonded_neighbours_Å": {"Hf112": "H141 1.98, O98 2.00, N124 2.12, N133 2.18, C113 2.43, C114 2.46, C117 2.49, C115 2.52, C116 2.54", "N133": "C132 1.45, C134 1.46, Hf112 2.18", "H141": "Hf112 1.98"}, "bader_charges_e": {"Hf112": 2.31, "N133": -1.1, "H141": -0.09}, "moments_muB": {"cell": 1.0, "Hf112": 0.29, "N133": 0.29, "H141": 0.17}, "gap_eV": {"r²SCAN+rVV10": 1.48, "HSE06-D3(BJ)": 2.13}, "dipole_e_Å": 0.44}, {"state": "the path's end", "is": "a minimum", "energy_eV": -1.46, "lengths_Å": {"H141–N133": 1.02, "Hf112–N133": 2.39}, "bonded_neighbours_Å": {"Hf112": "O98 1.99, O104 2.53, N124 2.28, N133 2.39, C117 2.36, C113 2.38, C116 2.50, C114 2.55, C115 2.62", "N133": "H141 1.02, C134 1.48, C132 1.48, Hf112 2.39", "H141": "N133 1.02"}, "bader_charges_e": {"Hf112": 2.16, "N133": -1.09, "H141": 0.36}, "moments_muB": {"cell": 1.0, "Hf112": 0.62}, "gap_eV": {"r²SCAN+rVV10": 1.34, "HSE06-D3(BJ)": 2.06}, "dipole_e_Å": 0.8, "other_bonds_since_the_reactants": "O104–Hf112 and H109–N124 formed, and O105–H109 parted"}, {"state": "the surface after the step", "is": "a minimum", "stiff_vibrations_per_cm": [1379, 1524, 2391], "bonded_neighbours_Å": {"Hf112": "O98 1.94, O104 2.32, N124 2.28, C117 2.33, C116 2.40, C113 2.42, C115 2.54, C114 2.55"}, "bader_charges_e": {"Hf112": 2.11}, "moments_muB": {"cell": 1.0, "Hf112": 0.65}, "gap_eV": {"r²SCAN+rVV10": 1.56, "HSE06-D3(BJ)": 2.21}, "band_edges_from_the_vacuum_eV": {"r²SCAN+rVV10": {"highest_filled": -3.28, "lowest_empty": -1.72}, "HSE06-D3(BJ)": {"highest_filled": -3.57, "lowest_empty": -1.36}}, "dipole_e_Å": 0.5, "other_bonds_since_the_reactants": "O104–Hf112 and H109–N124 formed, and O105–H109 parted"}, {"state": "the leaving gas", "is": "a molecule of C₂H₇N", "lengths_Å": {"H141–N133": 1.01}, "bonded_neighbours_Å": {"N133": "H141 1.01, C134 1.45, C132 1.45", "H141": "N133 1.01"}, "bader_charges_e": {"N133": -1.03, "H141": 0.34}, "homo_lumo_gap_eV": {"r²SCAN+rVV10": 5.15, "HSE06-D3(BJ)": 5.6}}]}, "structures": {"about": "Positions in Å of the reacting groups and the atoms that hold them, with the vacuum along +z. The slab is periodic in its plane, so two bonded atoms may be printed a cell apart. The minima and saddles are r²SCAN+rVV10's.", "the path's start": "Hf112 1.18 11.29 15.92; C132 -1.71 9.73 16.52; N133 -0.90 10.77 15.95; C134 -1.68 11.90 15.49; H135 -2.42 9.37 15.76; H136 -1.11 8.90 16.86; H137 -2.31 10.11 17.36; H138 -1.03 12.67 15.07; H139 -2.26 12.34 16.30; H140 -2.37 11.58 14.71; H141 0.00 11.78 17.38", "the saddle": "Hf112 1.27 11.31 15.91; C132 -1.64 9.72 16.63; N133 -0.84 10.80 16.10; C134 -1.67 11.86 15.52; H135 -2.21 9.25 15.83; H136 -1.01 8.96 17.09; H137 -2.35 10.08 17.39; H138 -1.04 12.65 15.12; H139 -2.34 12.31 16.27; H140 -2.27 11.46 14.71; H141 -0.28 11.51 17.11", "the path's end": "Hf112 2.52 11.47 15.61; C132 -0.35 9.89 15.78; N133 0.22 11.20 16.17; C134 -0.65 12.26 15.62; H135 -0.36 9.82 14.69; H136 0.24 9.07 16.18; H137 -1.39 9.79 16.13; H138 -0.32 13.24 15.97; H139 -1.70 12.11 15.90; H140 -0.57 12.26 14.54; H141 0.17 11.25 17.18"}, "notes_on_the_results": {"doubts": ["In the path's start the surface's own atoms have moments of 0.7 μB in all, where they had almost none. So an electron has already passed, or a bond has opened, and any value that counts from that state isn't from the unreacted gas.", "By the path's end, H109–N124 formed, and O105–H109 parted too. The equation doesn't show that, and the energies include it."]}, "run_times": ["search for the lowest product with the learned potential PET-MAD and D3(BJ), 2 runs (141 to 150 atoms): 647 to 779 s each on 16 vCPUs (AMD EPYC, Intel Xeon).", "first guesses at the step's saddles with the learned potential PET-MAD and D3(BJ) (150 atoms): 430 s on 16 vCPUs (Intel Xeon).", "relaxations with a learned potential, and not DFT (140 atoms): 47 s on one shared H100.", "checks of the proposed structures with the learned potential PET-MAD and D3(BJ) (150 atoms): 74 s on 8 vCPUs (AMD EPYC).", "r²SCAN+rVV10 relaxation in our DFT code, with the learned potential PET-MAD choosing the steps, 10 runs (112 to 140 atoms): 32 to 367 s each on 16 vCPUs (AMD EPYC).", "r²SCAN+rVV10 single point in our DFT code, with a search for lower electronic states, 13 runs (112 to 141 atoms): 43 to 204 s each on 16 vCPUs (AMD EPYC).", "r²SCAN+rVV10 relaxation of a molecule in our DFT code, with the learned potential PET-MAD choosing the steps (38 atoms): 103 s on 16 vCPUs (AMD EPYC).", "r²SCAN+rVV10 single point of a molecule in our DFT code, with a search for lower electronic states (38 atoms): 48 s on 16 vCPUs (AMD EPYC).", "search for the step's paths with the learned potential PET-MAD and D3(BJ) (141 atoms): 2,348 s on 16 vCPUs (Intel Xeon).", "r²SCAN+rVV10 relaxation of a molecule in our DFT code, with the learned potential PET-MAD choosing the steps, 3 runs (1 to 10 atoms): 23 to 28 s each on 8 vCPUs (AMD EPYC, Intel Xeon).", "r²SCAN+rVV10 single point of a molecule in our DFT code, with a search for lower electronic states, 3 runs (1 to 10 atoms): 27 to 34 s each on 8 vCPUs (AMD EPYC, Intel Xeon).", "r²SCAN+rVV10 search for saddles and their ends in our DFT code, with the learned potential PET-MAD choosing the steps (141 atoms): 2,194 s on 16 vCPUs (AMD EPYC).", "rev-vdW-DF2 single point in our DFT code, with a search for lower electronic states, 2 runs (131 to 140 atoms): 83 to 90 s each on 16 vCPUs (AMD EPYC).", "RPBE single point in our DFT code, with a search for lower electronic states, 2 runs (131 to 140 atoms): 77 to 94 s each on 16 vCPUs (AMD EPYC, Intel Xeon).", "HSE06-D3(BJ) single point in our DFT code, with a search for lower electronic states, 2 runs (131 to 140 atoms): 20 to 21 s each on one H200.", "ωB97M-V single point in our DFT code, with a search for lower electronic states, 2 runs (131 to 140 atoms): 25 to 40 s each on one H200.", "rev-vdW-DF2 single point of a molecule in our DFT code, with a search for lower electronic states, 2 runs (1 to 10 atoms): 17 to 45 s each on 8 vCPUs (AMD EPYC, Intel Xeon).", "RPBE single point of a molecule in our DFT code, with a search for lower electronic states, 2 runs (1 to 10 atoms): 10 to 25 s each on 8 vCPUs (AMD EPYC, Intel Xeon).", "HSE06-D3(BJ) single point of a molecule in our DFT code, with a search for lower electronic states, 2 runs (1 to 10 atoms): 9 to 56 s each on 8 vCPUs (AMD EPYC, Intel Xeon).", "ωB97M-V single point of a molecule in our DFT code, with a search for lower electronic states, 2 runs (1 to 10 atoms): 31 to 142 s each on 8 vCPUs (AMD EPYC, Intel Xeon).", "rev-vdW-DF2 single points on 4 structures in our DFT code, with a search for lower electronic states (141 atoms): 443 s on 16 vCPUs (AMD EPYC).", "RPBE single points on 4 structures in our DFT code, with a search for lower electronic states (141 atoms): 327 s on 16 vCPUs (AMD EPYC).", "HSE06-D3(BJ) single points on 4 structures in our DFT code, with a search for lower electronic states (141 atoms): 69 s on one H200.", "ωB97M-V single points on 4 structures in our DFT code, with a search for lower electronic states (141 atoms): 203 s on one H200.", "r²SCAN+rVV10 force constants by finite differences in our DFT code, 5 runs (131 to 141 atoms): 976 to 2,341 s each on 16 vCPUs (Intel Xeon).", "r²SCAN+rVV10 force constants by finite differences in our DFT code, 2 runs (1 to 10 atoms): 34 to 262 s each on 8 vCPUs (AMD EPYC, Intel Xeon)."]}